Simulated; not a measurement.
{"material": "amorphous SiO₂/largely crystalline HfO₂ with an oxide layer of 50% Mg and 50% Th", "family": "dipole layers between amorphous silica and largely crystalline hafnia", "design": {"dopant": "Th", "codopant": "Mg", "share": 50}, "added_cations_1e14_per_cm2": {"Mg": 3.63, "Th": 3.63}, "method": "Learned potentials made this structure. NEP89 quenched the two films, and PET-MAD relaxed them, and then, with every mass set to 25 u, melted the middle of the stack at 5000 K, held it at 3200 K for 4.5 ps, cooled it to 1400 K in 9 ps and then to 100 K, and relaxed it. r²SCAN at 500 eV (PAW, Γ point, dipole correction) then relaxed it for up to 12 steps, towards 0.12 eV/Å. Atoms tagged 0 stayed where the potentials put them, and those tagged 2 moved as one body. The undoped stacks' and crystalline oxides' values were calculated beforehand in the DFT code, with the same PAW files. A threshold shift is the vacuum step of a blank, which is the same stack with a layer of HfO₂, less this stack's.", "check_against_measurements": "This method missed its check: for six elements, differences between mean shifts were 0.32 V off, where 0.25 was allowed and predicting no change gives 0.44. That supports a large change's direction, and not its size. The other quantities are unchecked. No measured shift was compared for Th.", "limits": "There is no silicon channel, gate metal or fixed charge, and the layer was put at the interface by hand. The potentials have no explicit long-range electrostatics. PET-MAD's energies favour large dipoles more than r²SCAN's do, so it probably exaggerates differences between layers. The slab's free faces can set its gap. The melt's height is fixed by an assumed volume for each oxide, which the added thickness mostly repeats.", "note": "This is one small glass. Its step scatters from glass to glass by 0.6 to 1.2 V, depending on the layer, so only the mean of many is a prediction. A state's shares are as the DFT code divides it among the atoms, and another division would give other shares.", "zero_of_the_shifts": "The blank only adds HfO₂ to HfO₂, which should shift nothing, yet its vacuum step lies 0.26 ± 0.05 V from that of the stack with no layer, for an unknown cause. So the zero of these shifts is unsure by about that much, and those from the blank were mostly more negative than the measured ones.", "threshold_shift_of_all_cells_V": {"mean": -0.279, "standard_error": 0.066, "cells": 128, "mean_from_the_stack_with_no_layer": -0.014}, "r2SCAN": {"vacuum_step_hafnia_less_silica_eV": -1.552, "slab_gap_eV": 4.297, "highest_filled_state_shares": {"O": 0.95, "Si": 0.01, "Hf": 0.03, "Mg": 0.0, "Th": 0.01}, "lowest_empty_state_shares": {"O": 0.39, "Si": 0.01, "Hf": 0.4, "Mg": 0.01, "Th": 0.19}, "threshold_shift_V": -0.239, "largest_force_left_eV_per_angstrom": 0.062, "dopants": {"Mg": {"effective_coordination_number": 4.08, "oxygen_bond_angstrom": 2.034, "share_of_its_oxygens_on_Si": 0.53, "share_of_its_oxygens_on_Hf": 0.73}, "Th": {"effective_coordination_number": 6.03, "oxygen_bond_angstrom": 2.356, "share_of_its_oxygens_on_Si": 0.16, "share_of_its_oxygens_on_Hf": 0.88}}, "Si_O_Si_bridges": 40, "oxygens_on_one_Si": 16, "O_O_bonds": 0}, "structure_from_the_learned_potentials": {"cell_angstrom": [10.5, 10.5, 29.0], "elements": "O O Si O Si O Si O O O O Si O Si O O Si O O O O O O Si O O O O Si O O O Si Si Si O O Si O O Si O Si O O Si Si O O Si O Si Si O Si Si O O O O O O O O O O O Si O O Si Si Hf O O Hf O Hf Hf O O O O O O Hf O Hf O O O O O Hf Hf O Hf Hf O O Hf Hf O O Hf Hf Hf O O Hf O Hf O O O O O O Hf Hf O O O Hf O Hf O O O O O O O O O O O O Hf O O O Hf Hf Mg Mg Th Th Th Mg O O Th O O O O O O O Mg O O O", "tags": "11100011000100101010111111001111011110100100110001010000101110011011010122222211221222221121222212211121121121211122221212121121112111112112112111111111111111111111", "positions_angstrom": [[6.504, 2.924, 10.416], [2.263, 5.181, 9.702], [1.909, 7.912, 11.228], [10.055, 2.446, 8.993], [4.059, 4.326, 6.043], [10.076, 6.903, 7.835], [6.162, 6.854, 16.577], [7.416, 1.067, 12.033], [9.13, 8.247, 5.956], [6.52, 6.773, 7.798], [8.006, 0.011, 5.888], [4.643, 9.152, 10.806], [5.602, 4.932, 5.977], [1.937, 6.441, 5.735], [1.252, 7.684, 9.752], [5.473, 0.71, 6.625], [8.048, 3.38, 14.311], [7.048, 4.171, 8.03], [8.205, 7.022, 12.26], [9.766, 10.467, 7.741], [8.908, 0.218, 10.086], [5.594, 8.298, 9.856], [3.997, 0.103, 10.24], [3.166, 1.361, 9.524], [5.022, 4.998, 9.602], [1.407, 9.217, 11.955], [3.003, 5.303, 5.197], [2.064, 6.485, 7.36], [8.92, 0.557, 11.667], [8.931, 2.037, 14.423], [1.679, 1.365, 10.195], [6.821, 8.139, 17.404], [3.913, 1.186, 6.469], [8.514, 6.471, 10.76], [6.513, 4.317, 9.595], [5.4, 9.466, 12.217], [4.102, 9.757, 16.572], [9.46, 9.825, 6.251], [7.481, 5.288, 10.418], [7.665, 1.368, 8.083], [1.809, 9.397, 5.992], [8.126, 7.696, 9.737], [6.841, 5.403, 6.974], [6.835, 9.361, 8.001], [9.139, 9.761, 12.568], [1.033, 5.34, 10.8], [6.793, 7.977, 8.857], [0.389, 10.054, 5.467], [3.007, 0.001, 5.76], [6.448, 2.377, 11.953], [3.948, 2.685, 5.751], [3.58, 4.401, 9.142], [1.074, 7.456, 8.196], [0.328, 6.162, 5.43], [9.141, 1.09, 8.757], [9.542, 6.713, 6.308], [5.53, 0.638, 14.776], [3.537, 4.511, 7.524], [3.665, 2.887, 9.754], [0.828, 8.946, 19.942], [10.002, 5.852, 10.509], [3.166, 1.264, 7.915], [1.465, 8.93, 7.555], [0.825, 3.768, 11.136], [3.498, 8.065, 11.071], [2.218, 7.992, 5.23], [10.057, 1.721, 11.709], [2.252, 2.47, 16.13], [8.254, 5.712, 6.195], [4.955, 1.973, 12.4], [6.946, 0.243, 7.131], [0.411, 2.356, 10.478], [9.828, 8.893, 23.366], [2.824, 2.395, 21.797], [8.073, 4.799, 23.792], [8.077, 0.985, 22.277], [9.822, 2.398, 21.794], [4.575, 0.985, 22.28], [9.688, 1.178, 15.978], [9.112, 9.109, 18.644], [2.825, 7.643, 21.78], [1.076, 10.037, 23.798], [6.219, 9.34, 19.58], [8.079, 10.042, 23.798], [9.826, 5.116, 21.978], [6.327, 8.894, 23.37], [6.325, 10.37, 21.988], [1.078, 6.231, 22.26], [4.734, 6.36, 20.211], [7.831, 1.413, 20.07], [4.573, 10.041, 23.803], [9.436, 3.86, 17.184], [9.831, 7.644, 21.778], [2.827, 3.649, 23.378], [6.326, 3.652, 23.374], [8.074, 2.356, 23.749], [6.105, 9.616, 15.836], [9.824, 3.65, 23.376], [9.828, 10.37, 21.982], [7.408, 8.523, 14.678], [7.463, 4.354, 17.271], [2.881, 2.301, 19.457], [4.577, 2.354, 23.754], [8.036, 10.482, 16.502], [7.685, 0.065, 18.613], [1.076, 0.984, 22.276], [0.77, 10.325, 18.632], [3.793, 8.008, 18.41], [1.076, 7.595, 23.736], [10.023, 7.474, 19.642], [1.076, 4.793, 23.794], [0.215, 5.311, 16.164], [4.958, 7.478, 15.733], [3.449, 2.574, 17.259], [6.326, 5.117, 21.972], [8.079, 7.601, 23.731], [6.321, 2.396, 21.793], [2.828, 5.114, 21.98], [4.431, 9.931, 18.593], [8.077, 6.234, 22.258], [10.207, 6.91, 14.951], [4.578, 4.798, 23.794], [6.248, 2.871, 17.859], [2.826, 8.892, 23.368], [1.08, 1.472, 16.694], [6.305, 7.352, 19.563], [1.072, 2.35, 23.751], [7.399, 6.07, 15.871], [9.564, 1.127, 18.162], [1.103, 8.98, 17.135], [6.328, 7.647, 21.779], [9.908, 6.524, 17.726], [2.039, 6.318, 16.8], [2.705, 0.37, 18.692], [7.79, 4.094, 19.379], [1.544, 3.789, 19.024], [4.58, 7.6, 23.731], [8.107, 6.717, 20.087], [6.064, 3.0, 19.83], [2.826, 10.368, 21.984], [1.025, 6.212, 20.113], [4.253, 3.847, 19.667], [4.576, 6.233, 22.259], [2.785, 8.242, 16.243], [0.399, 9.247, 13.512], [7.366, 8.865, 12.704], [9.875, 3.063, 19.484], [9.251, 8.362, 16.346], [3.746, 0.387, 13.4], [5.307, 2.063, 16.319], [5.931, 5.847, 17.865], [9.096, 4.602, 14.522], [2.921, 5.824, 18.96], [10.233, 10.045, 15.126], [6.95, 3.333, 15.555], [2.496, 9.094, 14.48], [5.936, 0.392, 17.572], [1.584, 6.422, 11.902], [1.478, 3.852, 15.771], [4.722, 1.266, 20.009], [8.422, 6.353, 14.059], [7.177, 3.485, 12.939], [0.988, 1.416, 20.097], [2.951, 1.876, 14.788]]}, "structure_after_r2SCAN": {"cell_angstrom": [10.5, 10.5, 29.0], "elements": "O O Si O Si O Si O O O O Si O Si O O Si O O O O O O Si O O O O Si O O O Si Si Si O O Si O O Si O Si O O Si Si O O Si O Si Si O Si Si O O O O O O O O O O O Si O O Si Si Hf O O Hf O Hf Hf O O O O O O Hf O Hf O O O O O Hf Hf O Hf Hf O O Hf Hf O O Hf Hf Hf O O Hf O Hf O O O O O O Hf Hf O O O Hf O Hf O O O O O O O O O O O O Hf O O O Hf Hf Mg Mg Th Th Th Mg O O Th O O O O O O O Mg O O O", "tags": "11100011000100101010111111001111011110100100110001010000101110011011010122222211221222221121222212211121121121211122221212121121112111112112112111111111111111111111", "positions_angstrom": [[6.455, 2.9, 10.372], [2.246, 5.193, 9.703], [1.868, 7.918, 11.227], [10.055, 2.446, 8.993], [4.059, 4.326, 6.043], [10.076, 6.903, 7.835], [5.86, 6.864, 16.543], [7.347, 1.058, 11.996], [9.13, 8.247, 5.956], [6.52, 6.773, 7.798], [8.006, 0.011, 5.888], [4.605, 9.15, 10.789], [5.602, 4.932, 5.977], [1.937, 6.441, 5.735], [1.208, 7.689, 9.756], [5.473, 0.71, 6.625], [7.861, 3.359, 14.283], [7.048, 4.171, 8.03], [8.113, 7.041, 12.243], [9.766, 10.467, 7.741], [8.891, 0.223, 10.084], [5.604, 8.31, 9.874], [3.955, 0.099, 10.224], [3.142, 1.372, 9.52], [5.009, 5.005, 9.603], [1.371, 9.223, 11.967], [3.003, 5.303, 5.197], [2.064, 6.485, 7.36], [8.869, 0.568, 11.662], [8.775, 2.033, 14.339], [1.662, 1.367, 10.211], [6.544, 8.142, 17.361], [3.913, 1.186, 6.469], [8.479, 6.467, 10.766], [6.494, 4.311, 9.587], [5.292, 9.478, 12.227], [3.841, 9.792, 16.556], [9.46, 9.825, 6.251], [7.468, 5.262, 10.425], [7.665, 1.368, 8.083], [1.809, 9.397, 5.992], [8.126, 7.676, 9.72], [6.841, 5.403, 6.974], [6.835, 9.361, 8.001], [9.067, 9.762, 12.553], [1.013, 5.345, 10.802], [6.793, 7.977, 8.857], [0.389, 10.054, 5.467], [3.007, 0.001, 5.76], [6.342, 2.343, 11.901], [3.948, 2.685, 5.751], [3.565, 4.414, 9.142], [1.074, 7.456, 8.196], [0.328, 6.162, 5.43], [9.141, 1.09, 8.757], [9.542, 6.713, 6.308], [5.267, 0.628, 14.728], [3.537, 4.511, 7.524], [3.626, 2.9, 9.75], [0.499, 9.008, 19.944], [9.975, 5.856, 10.547], [3.166, 1.264, 7.915], [1.465, 8.93, 7.555], [0.812, 3.769, 11.135], [3.452, 8.065, 11.025], [2.218, 7.992, 5.23], [10.026, 1.719, 11.716], [1.984, 2.454, 16.068], [8.254, 5.712, 6.195], [4.842, 1.935, 12.312], [6.946, 0.243, 7.131], [0.385, 2.359, 10.484], [9.492, 8.998, 23.338], [2.488, 2.501, 21.769], [7.737, 4.905, 23.764], [7.741, 1.091, 22.249], [9.486, 2.503, 21.766], [4.239, 1.091, 22.252], [9.418, 1.178, 15.94], [8.816, 9.144, 18.589], [2.489, 7.749, 21.753], [0.74, 10.143, 23.77], [5.942, 9.399, 19.531], [7.743, 10.147, 23.77], [9.49, 5.222, 21.95], [5.991, 9.0, 23.342], [5.989, 10.476, 21.96], [0.742, 6.337, 22.232], [4.424, 6.422, 20.195], [7.506, 1.478, 20.031], [4.237, 10.147, 23.775], [9.161, 3.901, 17.181], [9.495, 7.749, 21.75], [2.491, 3.754, 23.351], [5.99, 3.758, 23.346], [7.738, 2.461, 23.722], [5.845, 9.625, 15.804], [9.488, 3.756, 23.348], [9.492, 10.476, 21.954], [7.176, 8.517, 14.653], [7.172, 4.376, 17.224], [2.572, 2.35, 19.394], [4.242, 2.459, 23.726], [7.763, 10.494, 16.461], [7.404, 0.115, 18.574], [0.74, 1.09, 22.248], [0.475, 10.362, 18.612], [3.536, 8.052, 18.389], [0.74, 7.701, 23.708], [9.697, 7.535, 19.621], [0.74, 4.899, 23.766], [-0.031, 5.306, 16.157], [4.674, 7.518, 15.694], [3.159, 2.56, 17.218], [5.99, 5.223, 21.944], [7.743, 7.707, 23.704], [5.985, 2.502, 21.766], [2.492, 5.22, 21.952], [4.148, 9.99, 18.555], [7.741, 6.34, 22.23], [9.963, 6.902, 14.949], [4.242, 4.904, 23.766], [5.903, 2.946, 17.799], [2.49, 8.998, 23.34], [0.81, 1.47, 16.65], [5.978, 7.414, 19.519], [0.736, 2.456, 23.723], [7.08, 6.055, 15.826], [9.272, 1.175, 18.133], [0.841, 8.999, 17.143], [5.992, 7.752, 21.752], [9.618, 6.564, 17.701], [1.789, 6.325, 16.798], [2.404, 0.393, 18.69], [7.478, 4.142, 19.321], [1.246, 3.851, 18.954], [4.244, 7.706, 23.704], [7.775, 6.794, 20.064], [5.752, 3.043, 19.773], [2.49, 10.474, 21.957], [0.672, 6.256, 20.094], [3.937, 3.894, 19.624], [4.241, 6.338, 22.231], [2.526, 8.269, 16.24], [0.313, 9.243, 13.536], [7.263, 8.899, 12.699], [9.583, 3.132, 19.447], [8.989, 8.366, 16.31], [3.545, 0.412, 13.295], [5.026, 2.057, 16.272], [5.604, 5.868, 17.827], [8.867, 4.604, 14.523], [2.614, 5.871, 18.962], [9.977, 10.039, 15.115], [6.775, 3.26, 15.528], [2.232, 9.116, 14.49], [5.667, 0.445, 17.524], [1.568, 6.428, 11.904], [1.216, 3.841, 15.715], [4.41, 1.328, 19.97], [8.175, 6.344, 14.039], [6.999, 3.468, 12.91], [0.674, 1.496, 20.06], [2.706, 1.854, 14.735]]}, "run_times": ["melt and quench of 2 cells with the learned potential PET-MAD, 64 runs (164 atoms): 2,047 to 6,307 s each on 4 vCPUs (AMD EPYC, Intel Xeon).", "r²SCAN relaxation, 128 runs (164 atoms): 174 to 1,179 s each on 16 vCPUs (AMD EPYC, Intel Xeon).", "HSE06 single point, 4 runs (164 atoms): 700 to 747 s each on 16 vCPUs (AMD EPYC)."]}